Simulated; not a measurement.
{"material": "amorphous SiO₂/largely crystalline HfO₂ with an oxide layer of Ag, at 10.9×10¹⁴ cations/cm²", "family": "thinner and thicker dipole layers between amorphous silica and largely crystalline hafnia", "design": {"dopant": "Ag", "codopant": null, "share": 50, "cations": 12}, "added_cations_1e14_per_cm2": {"Ag": 10.88}, "method": "Learned potentials made this structure. NEP89 quenched the two films, and PET-MAD relaxed them, and then, with every mass set to 25 u, melted the middle of the stack at 5000 K, held it at 3200 K for 4.5 ps, cooled it to 1400 K in 9 ps and then to 100 K, and relaxed it. r²SCAN at 500 eV (PAW, Γ point, dipole correction) then relaxed it for up to 12 steps, towards 0.12 eV/Å. Atoms tagged 0 stayed where the potentials put them, and those tagged 2 moved as one body. The undoped stacks' and crystalline oxides' values were calculated beforehand in the DFT code, with the same PAW files. A threshold shift is the vacuum step of a blank, which is the same stack with a layer of HfO₂, less this stack's. The blank's layer has as many cations as this one. What HSE06 adds to the blank is taken from a blank with eight. No cell was tested for whether bonds still join the silica to the hafnia.", "check_against_measurements": "At this dose the method failed its check. With La, Al and Y, mean shifts from the blank were 0.37 V off, where predicting no shift gives 0.29, though the three came out in the measured order. From the stack with no layer, which wasn't the check's zero, they were 0.20 V off. The measured values were interpolated or scaled from other doses, and the other elements and quantities are unchecked at this one. No measured shift was compared for Ag.", "limits": "There is no silicon channel, gate metal or fixed charge, and the layer was put at the interface by hand. The potentials have no explicit long-range electrostatics. PET-MAD's energies favour large dipoles more than r²SCAN's do, so it probably exaggerates differences between layers. The slab's free faces can set its gap. The melt's height is fixed by an assumed volume for each oxide, which the added thickness mostly repeats.", "note": "This is one small glass. Its step scatters from glass to glass by 0.6 to 1.2 V, depending on the layer, so only the mean of many is a prediction. A state's shares are as the DFT code divides it among the atoms, and another division would give other shares.", "zero_of_the_shifts": "The blank only adds HfO₂ to HfO₂, which should shift nothing, yet its vacuum step lies 0.41 ± 0.05 V from that of the stack with no layer, for an unknown cause. So the zero of these shifts is unsure by about that much, and those from the blank were mostly more negative than the measured ones.", "threshold_shift_of_all_cells_V": {"mean": -1.134, "standard_error": 0.082, "cells": 111, "mean_from_the_stack_with_no_layer": -0.73}, "r2SCAN": {"vacuum_step_hafnia_less_silica_eV": -0.195, "slab_gap_eV": 2.25, "highest_filled_state_shares": {"Si": 0.0, "O": 0.43, "Hf": 0.02, "Ag": 0.54}, "lowest_empty_state_shares": {"Si": 0.04, "O": 0.4, "Hf": 0.04, "Ag": 0.53}, "threshold_shift_V": -2.387, "largest_force_left_eV_per_angstrom": 0.073, "dopants": {"Ag": {"effective_coordination_number": 2.81, "oxygen_bond_angstrom": 2.275, "share_of_its_oxygens_on_Si": 0.67, "share_of_its_oxygens_on_Hf": 0.56}}, "Si_O_Si_bridges": 40, "oxygens_on_one_Si": 16, "O_O_bonds": 0}, "structure_from_the_learned_potentials": {"cell_angstrom": [10.5, 10.5, 29.0], "elements": "Si O O O O O Si O O O O O Si Si O Si O O O Si O O O Si O Si Si Si O O Si Si O Si Si Si O O O Si Si O Si O O Si O O O O O Si O Si O O O O Si O Si O Si O O O O O O O O O O O O O O O Hf Hf O O O O O Hf Hf Hf Hf O O O O O O O Hf O Hf Hf O Hf O Hf Hf O O O O O Hf O O O O O O Hf O O O Hf O O Hf Hf O Hf O O Hf O Hf Hf O Hf O O O O O O Hf Hf Ag Ag O Ag Ag O Ag Ag Ag Ag O Ag O O Ag O Ag Ag", "tags": "110111110011111110000100100001110110001000001000001010101010001011100111111222121221212111212211212222212221112112122112121111122212212211122211111111111111111111", "positions_angstrom": [[0.425, 1.212, 11.465], [5.048, 8.25, 11.691], [5.498, 1.942, 7.627], [0.693, 10.254, 18.429], [9.942, 4.727, 13.038], [3.523, 7.326, 9.94], [2.32, 6.495, 9.274], [2.44, 4.547, 14.065], [8.62, 5.064, 6.527], [3.021, 6.167, 7.833], [5.006, 3.863, 14.066], [8.692, 6.547, 11.748], [4.535, 8.545, 10.179], [9.885, 3.27, 13.751], [4.407, 0.768, 12.309], [9.258, 6.183, 13.289], [5.356, 8.741, 15.778], [2.45, 4.68, 5.624], [6.457, 4.384, 7.856], [3.416, 8.642, 6.088], [3.221, 0.674, 7.267], [8.244, 5.895, 9.101], [1.993, 8.897, 6.884], [6.089, 3.212, 6.804], [10.242, 7.35, 13.847], [8.752, 9.887, 7.149], [2.376, 6.126, 6.318], [6.188, 8.374, 7.639], [5.011, 3.895, 5.801], [3.999, 1.844, 9.783], [5.447, 6.701, 12.033], [3.53, 0.778, 10.977], [9.232, 0.253, 5.849], [7.81, 5.57, 10.663], [1.802, 3.894, 15.445], [0.744, 7.982, 7.41], [3.233, 3.182, 7.619], [9.786, 8.64, 7.321], [1.042, 7.54, 8.963], [7.53, 5.58, 7.643], [8.826, 3.444, 6.428], [0.48, 1.343, 7.467], [0.002, 1.269, 5.907], [3.533, 9.895, 5.057], [1.819, 5.261, 10.116], [3.462, 3.5, 6.02], [7.404, 2.807, 5.957], [4.726, 8.61, 7.021], [8.807, 0.345, 8.468], [3.287, 2.171, 5.113], [4.261, 6.321, 14.932], [3.953, 1.818, 8.168], [0.044, 10.228, 11.858], [2.821, 0.724, 5.66], [2.044, 1.334, 11.283], [9.991, 2.781, 5.5], [0.029, 2.263, 12.648], [9.069, 2.975, 7.97], [10.447, 10.052, 16.981], [6.768, 6.92, 7.221], [9.789, 1.638, 8.527], [0.836, 6.633, 6.48], [3.973, 5.102, 13.916], [7.237, 9.408, 6.975], [3.638, 9.885, 10.157], [10.3, 1.803, 10.05], [0.268, 3.423, 15.121], [3.229, 7.18, 5.407], [1.272, 0.677, 5.146], [8.042, 4.048, 11.047], [8.455, 3.861, 17.717], [5.864, 8.593, 9.224], [3.631, 5.334, 20.285], [8.911, 5.303, 20.09], [8.833, 1.822, 20.41], [10.129, 5.291, 23.893], [2.072, 5.297, 23.933], [7.64, 3.549, 22.125], [6.214, 6.947, 15.234], [0.924, 0.042, 23.513], [3.744, 1.757, 20.277], [10.166, 3.541, 21.936], [2.073, 8.791, 23.933], [3.822, 3.73, 18.17], [4.874, 5.303, 23.874], [6.764, 9.577, 17.224], [3.504, 8.796, 22.398], [4.914, 3.541, 19.811], [7.47, 5.668, 18.157], [6.134, 5.208, 19.568], [4.875, 1.802, 23.876], [6.184, 2.113, 19.502], [10.166, 7.043, 21.937], [4.915, 7.048, 21.916], [8.978, 9.592, 17.58], [9.637, 1.71, 18.16], [8.757, 5.299, 22.421], [4.198, 8.853, 20.23], [8.757, 1.799, 22.42], [0.924, 7.044, 23.515], [7.642, 7.051, 22.125], [6.165, 0.051, 23.508], [4.874, 8.8, 23.872], [9.122, 0.074, 19.476], [0.926, 3.543, 23.515], [2.386, 0.043, 22.115], [4.914, 3.546, 21.92], [9.189, 8.718, 20.28], [1.748, 5.025, 16.578], [6.514, 7.575, 18.414], [6.167, 3.55, 23.508], [10.222, 0.716, 15.877], [7.23, 0.919, 16.483], [7.314, 5.301, 23.937], [7.779, 8.298, 15.794], [2.389, 3.546, 22.118], [10.129, 8.799, 23.892], [10.002, 6.988, 19.755], [4.921, 10.317, 17.929], [2.076, 1.792, 23.932], [1.298, 6.816, 19.207], [6.167, 7.051, 23.505], [0.957, 3.866, 19.139], [6.468, 5.455, 16.52], [4.915, 7.014, 19.63], [9.597, 3.391, 19.41], [2.608, 2.52, 15.742], [3.506, 1.796, 22.401], [7.317, 1.802, 23.943], [7.638, 0.052, 22.126], [9.5, 7.413, 15.831], [7.314, 8.802, 23.938], [3.505, 5.298, 22.4], [8.725, 2.136, 16.378], [2.386, 7.046, 22.113], [8.756, 8.802, 22.419], [7.155, 10.179, 19.238], [0.565, 8.755, 16.169], [8.504, 2.758, 14.402], [4.913, 0.049, 21.919], [10.134, 1.793, 23.889], [10.165, 0.039, 21.933], [2.414, 5.217, 18.476], [5.288, 0.357, 19.822], [3.069, 8.116, 16.301], [0.634, 10.086, 14.01], [3.734, 6.78, 18.092], [3.506, 3.976, 10.854], [1.886, 1.669, 18.998], [6.402, 6.824, 13.289], [3.468, 1.773, 13.939], [6.692, 3.575, 12.719], [10.369, 4.354, 10.506], [10.238, 8.23, 11.004], [9.273, 6.692, 17.763], [2.408, 9.052, 18.997], [8.386, 6.027, 14.685], [6.246, 6.051, 10.781], [5.147, 3.517, 16.351], [4.159, 5.729, 12.373], [4.813, 9.817, 13.988], [3.705, 1.082, 16.817]]}, "structure_after_r2SCAN": {"cell_angstrom": [10.5, 10.5, 29.0], "elements": "Si O O O O O Si O O O O O Si Si O Si O O O Si O O O Si O Si Si Si O O Si Si O Si Si Si O O O Si Si O Si O O Si O O O O O Si O Si O O O O Si O Si O Si O O O O O O O O O O O O O O O Hf Hf O O O O O Hf Hf Hf Hf O O O O O O O Hf O Hf Hf O Hf O Hf Hf O O O O O Hf O O O O O O Hf O O O Hf O O Hf Hf O Hf O O Hf O Hf Hf O Hf O O O O O O Hf Hf Ag Ag O Ag Ag O Ag Ag Ag Ag O Ag O O Ag O Ag Ag", "tags": "110111110011111110000100100001110110001000001000001010101010001011100111111222121221212111212211212222212221112112122112121111122212212211122211111111111111111111", "positions_angstrom": [[0.394, 1.106, 11.397], [5.164, 8.191, 11.688], [5.498, 1.942, 7.627], [1.078, 10.138, 18.248], [10.201, 4.674, 12.937], [3.583, 7.307, 9.946], [2.363, 6.498, 9.284], [2.715, 4.429, 14.024], [8.62, 5.064, 6.527], [3.021, 6.167, 7.833], [5.273, 3.764, 13.984], [8.862, 6.468, 11.67], [4.636, 8.486, 10.187], [10.134, 3.228, 13.676], [4.488, 0.744, 12.225], [9.498, 6.127, 13.183], [5.684, 8.654, 15.714], [2.45, 4.68, 5.624], [6.457, 4.384, 7.856], [3.416, 8.642, 6.088], [3.221, 0.674, 7.267], [8.315, 5.896, 9.049], [1.993, 8.897, 6.884], [6.089, 3.212, 6.804], [10.475, 7.326, 13.676], [8.752, 9.887, 7.149], [2.376, 6.126, 6.318], [6.188, 8.374, 7.639], [5.011, 3.895, 5.801], [3.891, 1.841, 9.782], [5.633, 6.662, 12.031], [3.554, 0.683, 10.941], [9.232, 0.253, 5.849], [7.944, 5.524, 10.611], [2.07, 3.785, 15.403], [0.744, 7.982, 7.41], [3.233, 3.182, 7.619], [9.786, 8.64, 7.321], [1.075, 7.532, 8.96], [7.53, 5.58, 7.643], [8.826, 3.444, 6.428], [0.48, 1.343, 7.467], [0.002, 1.269, 5.907], [3.533, 9.895, 5.057], [1.91, 5.257, 10.137], [3.462, 3.5, 6.02], [7.404, 2.807, 5.957], [4.726, 8.61, 7.021], [8.807, 0.345, 8.468], [3.287, 2.171, 5.113], [4.565, 6.197, 14.924], [3.953, 1.818, 8.168], [-0.393, 10.263, 11.678], [2.821, 0.724, 5.66], [1.99, 0.862, 11.237], [9.991, 2.781, 5.5], [0.256, 2.205, 12.582], [9.069, 2.975, 7.97], [10.826, 9.924, 16.809], [6.768, 6.92, 7.221], [9.789, 1.638, 8.527], [0.836, 6.633, 6.48], [4.239, 5.005, 13.895], [7.237, 9.408, 6.975], [3.818, 9.852, 10.07], [10.385, 1.836, 10.004], [0.523, 3.354, 15.047], [3.229, 7.18, 5.407], [1.272, 0.677, 5.146], [8.2, 3.989, 10.928], [8.847, 3.762, 17.622], [5.954, 8.527, 9.228], [4.045, 5.236, 20.149], [9.342, 5.2, 19.967], [9.295, 1.704, 20.272], [10.592, 5.187, 23.759], [2.535, 5.193, 23.799], [8.103, 3.445, 21.991], [6.515, 6.849, 15.202], [1.387, -0.062, 23.379], [4.185, 1.665, 20.145], [10.629, 3.437, 21.802], [2.536, 8.686, 23.799], [4.217, 3.637, 18.038], [5.336, 5.199, 23.74], [7.144, 9.483, 17.115], [3.967, 8.692, 22.264], [5.324, 3.446, 19.677], [7.878, 5.554, 18.063], [6.546, 5.117, 19.466], [5.338, 1.698, 23.742], [6.616, 2.042, 19.349], [10.629, 6.939, 21.803], [5.378, 6.944, 21.782], [9.366, 9.471, 17.426], [10.087, 1.631, 18.013], [9.22, 5.195, 22.287], [4.599, 8.753, 20.088], [9.219, 1.695, 22.286], [1.387, 6.94, 23.381], [8.105, 6.947, 21.991], [6.628, -0.053, 23.374], [5.337, 8.696, 23.738], [9.559, -0.034, 19.328], [1.388, 3.438, 23.381], [2.849, -0.061, 21.981], [5.377, 3.442, 21.786], [9.634, 8.622, 20.138], [2.032, 4.941, 16.505], [6.916, 7.487, 18.278], [6.629, 3.446, 23.374], [10.524, 0.583, 15.707], [7.612, 0.838, 16.389], [7.777, 5.197, 23.803], [8.108, 8.222, 15.655], [2.851, 3.442, 21.984], [10.592, 8.695, 23.758], [10.431, 6.888, 19.628], [5.327, 10.255, 17.821], [2.539, 1.688, 23.798], [1.721, 6.745, 19.084], [6.629, 6.946, 23.371], [1.388, 3.78, 19.05], [6.836, 5.34, 16.45], [5.324, 6.917, 19.489], [10.034, 3.292, 19.302], [2.832, 2.404, 15.735], [3.968, 1.691, 22.267], [7.78, 1.698, 23.809], [8.101, -0.052, 21.992], [9.827, 7.334, 15.739], [7.777, 8.698, 23.804], [3.967, 5.194, 22.266], [9.087, 2.068, 16.294], [2.848, 6.942, 21.979], [9.219, 8.697, 22.285], [7.583, 10.085, 19.112], [0.927, 8.609, 16.029], [8.756, 2.708, 14.317], [5.376, -0.055, 21.785], [10.597, 1.689, 23.755], [10.627, -0.065, 21.8], [2.824, 5.15, 18.359], [5.739, 0.285, 19.701], [3.382, 8.076, 16.238], [-0.19, 9.894, 13.83], [4.164, 6.666, 17.943], [3.675, 4.016, 10.828], [2.31, 1.632, 18.83], [6.636, 6.798, 13.242], [3.713, 1.718, 13.917], [6.938, 3.482, 12.641], [10.491, 4.305, 10.415], [10.226, 8.277, 10.804], [9.652, 6.602, 17.64], [2.862, 9.17, 18.892], [8.675, 5.944, 14.596], [6.386, 6.01, 10.754], [5.521, 3.381, 16.234], [4.362, 5.677, 12.369], [5.026, 9.786, 13.979], [4.051, 0.949, 16.685]]}, "run_times": ["melt and quench of 2 cells with the learned potential PET-MAD, 64 runs (162 atoms): 2,714 to 6,648 s each on 4 vCPUs (AMD EPYC, Intel Xeon).", "r²SCAN relaxation, 126 runs (162 atoms): 126 to 1,139 s each on 16 vCPUs (AMD EPYC, Intel Xeon).", "HSE06 single point, 3 runs (162 atoms): 479 to 527 s each on 16 vCPUs (AMD EPYC)."]}